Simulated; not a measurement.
{"formula": "PdO2", "space_group": "P4_2/mnm", "property": "relaxed structure and formation energy", "method": {"name": "r²SCAN", "program": "dft", "known_error": "On oxides and halides in our tests, it missed measured formation enthalpies by 0.07 eV per atom and volumes by 1% on average. Its competing phases and elements may have used any of our builds. Put on one zero, their energies agreed within 0.13 meV per atom in nine of ten, but about one magnetic run in fifty ended in another state."}, "notes": ["A learned potential took the relaxation's first steps, and DFT finished it. No distortion of lower symmetry was looked for, except any that an order of spins or orbitals brings, so the crystal may be unstable against one.", "The hull is built from a list of measured and predicted phases of these elements, in the same method. Most of those were relaxed by a learned potential and then loosely by DFT, which in a few left the potential's cell as it was.", "In our tests the cohesive energies of 22 transition metals missed by 0.4 eV per atom on average, and a compound carries its elements' errors in proportion.", "The states at the Fermi level are averaged over about 0.1 eV.", "The formation energy is relative to fcc Pd (ferromagnetic in r²SCAN, unlike the real metal; the moments lower that metal by about 10 meV per Pd atom) and O₂ molecules.", "A real form can lie above another if it is made at high pressure or temperature. DFT can also misrank two forms, as r²SCAN puts rutile above anatase, and hcp Co above bcc.", "Without a U, r²SCAN can turn an insulating oxide or halide with moments into a metal.", "r²SCAN can give a metal moments that are too large, or that the real one lacks, and can choose the wrong order."], "caution": "Some of these results are doubtful; see the notes after them.", "structure": {"cell": {"a": 4.52, "c": 3.14}, "sites": [["Pd", "2a", 0, 0, 0], ["O", "4f", 0.3082, 0.3082, 0]], "relaxed_in": "r²SCAN", "before_relaxation": {"source": "a calculated one from the Materials Project", "space_group": "P4_2/mnm", "cell": {"a": 4.522, "c": 3.146}, "sites": [["Pd", "2a", 0, 0, 0], ["O", "4f", 0.3082, 0.3082, 0]]}}, "values": {"formation_energy_eV_per_atom": -0.402, "energy_above_hull_meV_per_atom": 47, "cohesive_energy_eV_per_atom": 3.66, "band_gap_eV": 0.0, "states_at_fermi_level_per_eV_per_atom": 0.64, "unenhanced_sommerfeld_coefficient_mJ_per_K2_per_mol_of_atoms": 1.5, "density_g_per_cm3": 7.16, "volume_Å3_per_atom": 10.69, "magnetic_order": "ferromagnetic", "kind_of_order_is_decided_in_this_method": false, "net_moment_μB_per_formula_unit": 0.14, "dimensions_of_bonding": 3, "is_polar": false, "nearest_neighbours_Å": {"Pd–O": 1.97}, "neighbours": {"Pd": "6 O (2 at 1.97 and 4 at 1.99 Å) [PdO₆ octahedron, angles 76 to 104°]", "O": "3 Pd (1 at 1.97 and 2 at 1.99 Å)"}, "shortest_distances_of_other_pairs_Å": {"Pd–Pd": 3.14}, "lowest_mixture_of_other_formulas": [{"formula": "Pd2O3", "space_group": "Cmmm", "share_of_atoms": 0.833, "formation_energy_eV_per_atom": -0.51, "structure_is_from": "OQMD"}, {"formula": "O2", "space_group": "C2/m", "share_of_atoms": 0.167, "formation_energy_eV_per_atom": -0.028, "structure_is_from": "the Materials Project"}], "energy_above_that_mixture_meV_per_atom": 28}, "measured": ["Measured: density 7.44 g/cm³ (rutile, powder, pycnometric)."], "notes_on_the_results": {"notes": ["Through its 6 O, Pd shares edges with 2 Pd, and corners with 8 Pd (Pd–O–Pd 128°).", "The crystal lies 47 meV per atom above another structure of this formula, one built by analogy with a form of PtO₂, in space group Pnnm. That structure has a formation energy of −0.449 eV per atom and 10.4 Å³ per atom, and is listed with 6 atoms in its primitive cell. On its own mesh of k-points, that structure's gap is 0.5 eV in r²SCAN (a full calculation, which looks between those k-points, may find it up to 1 eV narrower, or closed).", "The relaxed crystal is itself among the listed phases, one from the Materials Project, and the Materials Project or the COD lists a sample in its space group.", "The magnetic order is undecided, since the lowest states are too close to rank with confidence."]}, "run_times": {"relaxation_and_ground_state": ["r²SCAN single point, 10 runs: from 6 s (6 atoms, 175 k-points, spin-polarised) to 25 s (6 atoms, 1,408 k-points, spin-polarised) on 4 vCPUs, summing to 2.2 min.", "r²SCAN relaxation, 4 runs (6 atoms): from 11 s (588 k-points, spin-polarised, 6 steps) to 23 s (1,408 k-points, spin-polarised, 4 steps) on 4 vCPUs, summing to 60 s.", "r²SCAN single point with band energies (6 atoms, 1,408 k-points, bands at 312 k-points, spin-polarised): 19 s on 4 vCPUs (Intel Xeon 6975P-C).", "Together these used 14 vCPU-minutes."]}}